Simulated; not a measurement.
{"formula": "CuNi2IrO6", "space_group": "R3", "property": "magnetic moments under pressure", "method": {"name": "r²SCAN+U (U = 2.4 eV on Ni), from cells of slightly less and more volume with the shape and atoms relaxed, at 0 K", "program": "dft", "known_error": "In our tests of r²SCAN on three strongly magnetic metals, the net moment's fall with pressure was within 12% of the measured one in two of them, but three times too small in YFe₂, and in 29 crystals whose d ln m/d ln V was 1 or more, another meta-GGA found no magnetic order in half, and typically differed by a factor of two in the rest."}, "notes": ["The values leave out spin–orbit coupling.", "The remaining notes are on the crystal's structure and ground state.", "r²SCAN binds monovalent Cu in oxides too weakly against divalent Cu and the metal, by about 0.1 eV for each Cu atom in our test against measurement. So it makes Cu₂O unstable against CuO and Cu, though the real one is stable.", "The magnetic orders were compared without spin–orbit coupling, which is strong on Ir, and can change which is lowest.", "r²SCAN+U can choose the wrong magnetic order, or give one to a crystal that really has none."], "caution": "The crystal's structure or ground state is in some doubt; see the notes after the results.", "values": {"log_moment_slope_with_log_volume": 0.6, "hydrostatic_bulk_modulus_GPa": 185}, "structure": {"cell": {"a": 5.045, "c": 13.632}, "sites": [["Cu", "3a", 0, 0, 0], ["Ni", "3a", 0, 0, 0.2015], ["Ni", "3a", 0, 0, 0.7081], ["Ir", "3a", 0, 0, 0.5083], ["O", "9b", 0.0018, 0.6996, 0.602], ["O", "9b", 0.0142, 0.3614, 0.7715]], "relaxed_in": "r²SCAN+U (U = 2.4 eV on Ni)", "starting_structure": "a calculated one from the Alexandria database"}, "ground_state": {"method": "r²SCAN+U", "program": "dft", "energy_above_hull_meV_per_atom": 64, "magnetic_order": "ferrimagnetic"}, "notes_on_the_results": {"notes": ["With 2% less and more volume (steps of 0.02 in ln V), and the shape and atoms relaxed, in the same magnetic order, the pressure changes by +3.88 and −3.52 GPa, which is a bulk modulus of 185 GPa. Each 1% of volume changes a by 0.30% and c by 0.41%.", "The integral of the spin density's size, which is 0.65 μB per atom, changes by −1.27% when squeezed and by +1.14% when stretched, so d ln m/d ln V is 0.60.", "The remaining notes are on the crystal's structure and ground state.", "The crystal comes out as a metal with its U, which suits insulators: a U favours moments, and an order of charges or orbitals that would open a gap can be missed.", "Spin–orbit coupling takes the ground state's density of states at the Fermi level from 0.17 to 0.22 per eV per atom."]}, "run_times": {"this_property": ["r²SCAN+U relaxation in a fixed cell, 5 runs (10 atoms, 10×10×10 k-mesh, spin-polarised): from 43 s (5 steps) to 1.9 min (3 steps) on 16 vCPUs, summing to 5.7 min."]}}